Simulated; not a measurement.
{"formula": "Ni3CrSe2S2", "space_group": "Cmm2", "property": "magnetic ground state among collinear orders", "method": {"name": "r²SCAN", "program": "dft", "known_error": "On metals of V to Ni other than oxides and halides in our tests, it told rightly whether a magnet has a net moment or is an antiferromagnet in 82 of 96, made strong magnets' net moments 14% too large on average, and gave moments to 13 of 22 that have no magnetic order. Its competing phases and elements may have used one too. Put on one zero, their energies agreed within 0.13 meV per atom in nine of ten, but about one magnetic run in fifty ended in another state."}, "notes": ["The moments are spins alone, and a site's is that within a sphere whose radius is about 0.4 of its atom's shortest bond.", "A label such as Ni1 counts that element's sites, in the structure's order.", "Moments that are too large can reverse the polarisation's sign, as they do in iron.", "In our tests r²SCAN made most magnetic metals' net moments too large, a few by over half. A weak moment can be several times too large, and even a large one may not be real.", "Without a U, r²SCAN can turn an insulating sulfide or selenide with moments into a metal, as r²SCAN did GaV₄S₈ in our tests, though most such metals had no gap in HSE06 either."], "caution": "Some of these results are doubtful; see the notes after them.", "values": {"magnetic_order": "ferrimagnetic", "kind_of_order_is_decided_in_this_method": false, "net_moment_μB_per_formula_unit": 1.76, "magnetisation_T": 0.14, "site_moments_μB": {"Ni1": 0.57, "Ni2": 0.56, "Cr": -0.49, "Se": 0.09, "S": 0.08}, "spin_polarisation_at_fermi_level_percent": -70, "list_of_orders": [{"order": "the ground state's order (spins opposed in all of the Cr–Ni1 pairs at 2.60 Å, all of the Cr–Ni2 pairs at 2.64 Å, all of the Cr–Ni1 pairs at 2.67 Å and none of the Ni2–Ni2 pairs at 3.71 Å)", "energy_meV_per_magnetic_atom": 0}, {"order": "spins opposed in all of the Cr–Ni1 pairs at 2.60 Å, all of the Cr–Ni2 pairs at 2.64 Å, none of the Cr–Ni1 pairs at 2.67 Å and none of the Ni2–Ni2 pairs at 3.71 Å (0.2 to 0.6 μB on Ni and 0.7 μB on Cr)", "energy_meV_per_magnetic_atom": 2.3}, {"order": "spins opposed in all of the Cr–Ni1 pairs at 2.60 Å and all at 2.67 Å (0.5 μB on only 1/3 of the Ni and 0.7 μB on Cr)", "energy_meV_per_magnetic_atom": 7.7}]}, "structure": {"cell": {"a": 7.531, "b": 7.418, "c": 5.278}, "sites": [["Ni", "2a", 0, 0, 0], ["Ni", "4c", 0.25, 0.25, 0.475], ["Cr", "2a", 0, 0, 0.4933], ["Se", "4e", 0, 0.2549, 0.7401], ["S", "4d", 0.2321, 0, 0.254]], "relaxed_in": "r²SCAN", "starting_structure": "a calculated one from the Open Quantum Materials Database"}, "ground_state": {"method": "r²SCAN", "program": "dft", "energy_above_hull_meV_per_atom": 83}, "notes_on_the_results": {"notes": ["By their coarse meshes of k-points, the list's energies can be several meV off.", "The polarisation is averaged over about 0.1 eV, and is negative since it favours the minority spin.", "The magnetic order is undecided, since the lowest states are too close to rank with confidence. One of them has opposed spins and no net moment, and the values are for another. Spins are opposed in all of the Cr–Ni1 pairs at 2.60 Å and in all of the Cr–Ni2 pairs at 2.64 Å.", "This is the lowest state found from 24 collinear starts. The list's distances and energies, per Ni or Cr atom, are from rougher runs with fewer k-points, on the structure relaxed from parallel spins. Some spins of a parallel start turned over by themselves, so there is no relaxed parallel state to compare with. The list leaves out further states, from +12.0 up.", "It isn't a half-metal: the majority spin has a gap of 0.77 eV, but the Fermi level lies 0.28 eV below it."]}}